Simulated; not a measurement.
{"formula": "In2WO6", "space_group": "P2/c", "property": "band gap", "method": {"name": "HSE06, without phonons or spin–orbit coupling, but for the values that name the coupling", "program": "dft", "known_error": "In our tests on 25 oxides of early transition metals to which it gave 2 to 4 eV, HSE06 missed the measured gap, mostly an edge of absorption, by 0.4 eV on average, and was usually too wide."}, "notes": ["HSE06's band edges were sought on its k-mesh, at points where the ground state's bands lie at or near their edges, and where its own levels pointed to a narrower gap. So a place that symmetry doesn't fix is usually taken from those bands, and is only rough.", "The change that spin–orbit coupling makes to the gap is from HSE06 made self-consistent with it.", "Coordinates of k are in the reciprocal axes of the conventional cell."], "structure": {"cell": {"a": 7.364, "b": 5.119, "c": 11.677, "beta": 97.7}, "sites": [["In", "2e", 0, 0.2087, 0.25], ["In", "2f", 0.5, 0.2808, 0.25], ["In", "4g", 0.2677, 0.2646, 0.8952], ["W", "4g", 0.2352, 0.2301, 0.6036], ["O", "4g", 0.0018, 0.0914, 0.6172], ["O", "4g", 0.1634, 0.3892, 0.4677], ["O", "4g", 0.1919, 0.484, 0.7259], ["O", "4g", 0.2909, 0.0114, 0.2655], ["O", "4g", 0.3416, 0.0656, 0.0556], ["O", "4g", 0.4696, 0.4099, 0.6252]], "relaxed_in": "r²SCAN", "starting_structure": "a calculated one from the Alexandria database"}, "values": {"band_gap_eV": 3.88, "gap_type": "indirect", "valence_top_at": "Γ", "conduction_bottom_at": "zone-boundary point k = (0.5, 0, 0)", "least_direct_gap_eV": 4.09, "least_direct_gap_at": "near k = (0.34, 0, −0.1)", "band_gap_with_spin_orbit_eV": 3.87, "least_direct_gap_with_spin_orbit_eV": 4.07}, "ground_state": {"method": "r²SCAN", "program": "dft", "energy_above_hull_meV_per_atom": 22, "band_gap_eV": 2.86, "band_gap_with_spin_orbit_eV": 2.84, "magnetic_order": "none"}, "notes_on_the_results": {"notes": ["The remaining notes are on the crystal's structure and ground state.", "The crystal lies 22 meV per atom above another structure of this formula, one built by analogy with a form of Fe₂WO₆, in space group Pbcn."]}, "run_times": {"this_property": ["HSE06 single point with band energies, 2 runs (36 atoms): 26 s (12 k-points, bands at 2 k-points) and 53 s (30 k-points, bands at 7 k-points) on 16 vCPUs (AMD EPYC).", "HSE06+SOC single point with band energies (36 atoms, 12 k-points, bands at 2 k-points): 1.8 min on 32 vCPUs (AMD EPYC).", "Together these used 79 vCPU-minutes."]}}